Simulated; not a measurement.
{"formula": "FeSc2TiO6", "space_group": "P1", "property": "refractive index and optical absorption", "method": {"name": "r²SCAN+U by independent particles, moved to HSE06's gap, without excitons, local fields, phonons or spin–orbit coupling", "program": "dft", "known_error": "We have no test on magnets, and in our tests on 54 other crystals with direct gaps over 1.2 eV, it missed the refractive index measured below the gap by 3% on average."}, "notes": ["In a magnet one shift for all transitions is crude, and those within an ion's own shell, which colour many such crystals, are missing.", "The onsets share the error of HSE06's gap. In our tests on 44 magnetic insulators of 3d metals, HSE06 missed the measured gap, mostly an edge of absorption, by 0.7 eV on average, and was usually too wide.", "The remaining notes are on the crystal's structure and ground state.", "In our tests on oxides, the gap in r²SCAN with a U missed measured ones by 0.5 eV on average, and was about as often too wide as too narrow.", "r²SCAN+U can choose the wrong magnetic order, or give one to a crystal that really has none."], "structure": {"cell": {"a": 5.223, "b": 5.236, "c": 5.545, "alpha": 117.22, "beta": 90.99, "gamma": 119.59}, "sites": [["Fe", "1a", 0, 0, 0], ["Sc", "1a", 0.2163, 0.4323, 0.6403], ["Sc", "1a", 0.7182, 0.436, 0.14], ["Ti", "1a", 0.5098, 0.0167, 0.5169], ["O", "1a", 0.1431, 0.5616, 0.3366], ["O", "1a", 0.3226, 0.2151, 0.8153], ["O", "1a", 0.4086, 0.196, 0.3259], ["O", "1a", 0.6124, 0.9241, 0.8226], ["O", "1a", 0.7854, 0.9231, 0.3365], ["O", "1a", 0.8976, 0.4973, 0.8127]], "relaxed_in": "r²SCAN+U (U = 2.5 eV on Fe and 1.4 eV on Ti)", "starting_structure": "a calculated one from the Alexandria database"}, "values": {"refractive_index_at_long_wavelengths": 2.18, "electronic_permittivity": 4.77, "refractive_index_at_589_nm": 2.28, "refractive_index_at_589_nm_by_polarisation": {"at 26° from c": 2.24, "at 27° from b": 2.3, "at 44° from a": 2.31}, "birefringence_at_long_wavelengths": 0.065, "birefringence_at_589_nm": 0.074, "abbe_number": null, "onset_of_direct_absorption_at_1_per_μm_eV": 2.64, "onset_above_band_gap_eV": 0.01, "onset_of_direct_absorption_at_10_per_μm_eV": 3.92, "direct_absorption_at_589_nm_per_μm": 0, "efficiency_of_an_ideal_solar_cell_0.5_μm_thick_by_direct_absorption_percent": 8.0}, "ground_state": {"method": "r²SCAN+U", "program": "dft", "energy_above_hull_meV_per_atom": 24, "magnetic_order": "antiferromagnetic"}, "notes_on_the_results": {"notes": ["Every transition is moved up by 0.58 eV, which makes the least direct gap 2.64 eV, as in HSE06. That is also its band gap, to within 0.02 eV.", "The transition across r²SCAN+U's least direct gap is weak: its Kane energy 2|p|²/m is 0.06 eV, as a mean over polarisations. No transition at that point up to 3.0 eV higher has a mean Kane energy of 1 eV.", "Some polarisation reaches 1 per μm at 2.64 eV, and at 2.77 eV all of them do, a spread of 0.13 eV. The first polarisation lies at 42° from c and the last at 42° from b, 83° apart.", "Up to 10 eV, the mean ε₂, smoothed by 0.1 eV, has 5 peaks, of which the lowest in energy and the most prominent are 0.72 at 2.9 eV, 2.5 at 4.2 eV, 4.5 at 5.7 eV and 5.9 at 9.4 eV.", "The mean index rises by 0.1232 from 656 to 486 nm, for an Abbe number of 10.4, which doesn't count, since the crystal absorbs at or near those wavelengths.", "Sunlight (AM1.5G) offers 4.7 mA/cm² above the band gap of 2.63 eV, of which a film 500 nm thick on a mirror, with no reflection at its front, absorbs 3.8. With only the radiative loss of a perfect absorber with that gap, a film's efficiency would be 8.0%."]}, "run_times": {"this_property": ["HSE06 single point with band energies (20 atoms, 32 k-points, bands at 1 k-point, spin-polarised): 48 s on 16 vCPUs (AMD EPYC).", "r²SCAN+U single point with independent-particle optics (20 atoms, 196 k-points, 179 bands, k·p interpolation between the k-points, spin-polarised): 2.5 min on 16 vCPUs (AMD EPYC).", "r²SCAN+U single point with independent-particle optics (20 atoms, 196 k-points, 1 k-point for the optics, 68 empty bands, spin-polarised): 87 s on 16 vCPUs (AMD EPYC).", "Together these used 77 vCPU-minutes."]}}